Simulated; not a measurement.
{"subject": "Segregation of C in place of Si to the metastable form of the coincidence interface of Si-terminated NiSi2(111) with N-terminated TiN(111)", "series": ["Guests in place of Si at the metastable form of the coincidence interface of Si-terminated NiSi2(111) with N-terminated TiN(111), in which the guest changes", "C in place of Si at the interfaces of NiSi2 (fluorite), in which the other material or the faces that meet changes"], "method": "Plane-wave PAW r²SCAN, at a cutoff of 510 eV, with no spin–orbit coupling, zero-point energy or entropy. The periodic cell has 192 sites and one guest for every 0.88 nm² of the interface, 10.1 Å from its images. Its size is fixed, and its second interface, whose atoms are held, is 16.1 Å away across the NiSi2. The learned potential PET-MAD proposed forms at the interface from 85 starts. r²SCAN relaxed 8 of those forms, mostly the likeliest to be lowest. The perfect crystal, in a cell of 96 sites, was searched likewise. Throughout, the perfect crystal included, the guest replaces one Si atom. It may prefer another sort of site, which isn't compared here. A guest beside a vacancy wasn't tried, and a large one may lie lower there. Nor was it tried on the sites of the TiN or inside that, where it may lie lower. Relaxations ran to 0.015 eV/Å, looser than the program's default, on 4 k-points with a Gaussian smearing of 0.25 eV. Each energy is a single point on 27 k-points, at a smearing of 0.15 eV, with a search for lower electronic states, extrapolated to no smearing. In those the program solves a few k-points and interpolates to the rest, which isn't its default, and the search's trials take a coarser mesh. The other cells' meshes are about as dense. The other methods are such single points on r²SCAN's lowest structures, scaled to their own volume of NiSi2: PBEsol (480 eV, lengths × 1.0007) and RPBE (480 eV, lengths × 1.0174). Neighbours are an element's atoms up to 1.25 times as far as its nearest. A segregation energy is a form's energy less that of the guest's lowest form in the perfect crystal, so a negative one means that the interface binds it. Whether the guest would dissolve or precipitate isn't tested.", "known_errors": "In our tests on 6 cases at interfaces, twice the area moved the lowest segregation energy by 0.04 eV on average (8% of the mean size, and at most 0.11 eV), and the change in the work of separation by 0.07 eV on average (8% of the mean size, and at most 0.18 eV). Harder searches on other potentials found a form over 0.05 eV lower, in the bulk or at the interface, in none of 20 random cases, and on the faces in 4 of 20. None of those tests had a compound wire or SiO2. ", "lab_check": "Too few measurements could be compared to pass or fail our segregation energies at interfaces. Against the only one, a loosely measured enthalpy at Al's interface with Al₂O₃, r²SCAN bound the guest too weakly, by 57% of the measured size.", "clean_interface": {"method": "r²SCAN", "surface_cells_of_wire_and_partner": [7, 12], "angle_between_their_shortest_lattice_vectors_deg": 10.9, "wire_strain_percent": 0, "partner_principal_strains_percent": [-2.8, -2.8], "wire_thickness_A": 16.1, "partner_thickness_A": 8.8, "wire_atoms_in_a_full_layer": 21, "wire_atoms_added_at_the_interface": 3, "wires_outer_layers": [{"atoms": 4, "spacing_from_the_partners_first_layer_A": 0.84}, {"atoms": 20, "spacing_from_the_partners_first_layer_A": 2.89}], "pairs_across_the_interface": {"Ni-N": {"shortest_A": 2.85}, "Ni-Ti": {"shortest_A": 3.93}, "Si-N": {"shortest_A": 1.74, "within_2.18_A": {"pairs_per_nm2": 18.2, "mean_A": 1.81}}, "Si-Ti": {"shortest_A": 2.69, "within_3.25_A": {"pairs_per_nm2": 15.9, "mean_A": 2.83}}}, "a_layer_of_the_wire": "It has 3 planes, over which its values are means. The outermost plane is 1.34 Å from the partner's first layer.", "parted_face": "The faces keep the interface's own arrangement or number of atoms, so they aren't both perfect.", "work_of_adhesion_against_a_perfect_face_J_m2": 2.2, "work_of_parting_one_layer_within_the_wire_J_m2": 2.13, "found_by": "learned potentials' searches over translations and the number of the wire's formula units, with the lowest forms relaxed in r²SCAN. The orientation and termination were chosen, and the interface was kept sharp."}, "doubts": ["Some of these results are doubtful; see the notes after them."], "in_the_perfect_crystal": [{"form": "off its site, with one Si site left empty 2.1 Å away", "r²SCAN": {"site_without_the_guest": {"neighbours": "4 Ni at a mean 2.33 Å and 6 Si at a mean 2.69 Å", "Voronoi_volume_A3": 14.0}, "guest_off_that_site_A": 2.12, "guest_to_neighbours_A": {"Si": [1.85, 1.86, 1.94, 2.09], "Ni": [1.93]}, "guest_Voronoi_volume_A3": 9.2, "largest_move_of_the_host_A": 1.33, "guest_Bader_charge_e": -2.56}}], "at_the_interface": [{"form": "in place of Si, 0.5 Å from the plane", "such_places_per_nm2": 1.14, "r²SCAN": {"site_without_the_guest": {"neighbours": "3 N at a mean 1.81 Å and 2 Ni at a mean 2.37 Å", "Voronoi_volume_A3": 10.2}, "guest_off_that_site_A": 1.27, "guest_to_neighbours_A": {"N": [1.25]}, "guest_Voronoi_volume_A3": 9.9, "largest_move_of_the_host_A": 0.64, "guest_Bader_charge_e": 0.47, "segregation_energy_eV": -2.01}}, {"form": "off its site, 1.9 Å from the plane, with one Si site left empty 3.0 Å away", "such_places_per_nm2": 1.14, "r²SCAN": {"site_without_the_guest": {"neighbours": "3 Ni at a mean 2.24 Å, 5 Si at a mean 2.52 Å and 3 N at a mean 3.13 Å", "Voronoi_volume_A3": 13.4}, "guest_off_that_site_A": 2.97, "guest_to_neighbours_A": {"Si": [1.85, 1.86], "Ni": [1.94, 2.06, 2.22]}, "guest_Voronoi_volume_A3": 10.7, "largest_move_of_the_host_A": 0.79, "guest_Bader_charge_e": -1.86, "segregation_energy_eV": -1.55}}, {"form": "in place of Si, 1.7 Å from the plane", "such_places_per_nm2": 1.14, "r²SCAN": {"site_without_the_guest": {"neighbours": "4 Ni at a mean 2.29 Å and 6 Si at a mean 2.70 Å", "Voronoi_volume_A3": 13.6}, "guest_off_that_site_A": 1.33, "guest_to_neighbours_A": {"Si": [1.85, 1.92, 1.94], "Ni": [1.94, 1.96]}, "guest_Voronoi_volume_A3": 10.6, "largest_move_of_the_host_A": 0.59, "guest_Bader_charge_e": -2.31, "segregation_energy_eV": -1.41}}, {"form": "in place of Si, 0.5 Å from the plane", "such_places_per_nm2": 1.14, "r²SCAN": {"site_without_the_guest": {"neighbours": "1 N at a mean 1.81 Å and 3 Ni at a mean 2.42 Å", "Voronoi_volume_A3": 13.8}, "guest_off_that_site_A": 1.09, "guest_to_neighbours_A": {"N": [1.21]}, "guest_Voronoi_volume_A3": 13.1, "largest_move_of_the_host_A": 0.4, "guest_Bader_charge_e": 0.72, "segregation_energy_eV": -1.39}}, {"form": "off its site, 2.0 Å from the plane, with one Si site left empty 2.8 Å away", "such_places_per_nm2": 1.14, "r²SCAN": {"site_without_the_guest": {"neighbours": "4 Ni at a mean 2.30 Å and 5 Si at a mean 2.69 Å", "Voronoi_volume_A3": 14.3}, "guest_off_that_site_A": 2.75, "guest_to_neighbours_A": {"Si": [1.83, 1.98, 2.02], "Ni": [2.04, 2.09]}, "guest_Voronoi_volume_A3": 10.2, "largest_move_of_the_host_A": 0.42, "guest_Bader_charge_e": -2.3, "segregation_energy_eV": -1.09}}, {"form": "in place of Si, 0.6 Å from the plane", "such_places_per_nm2": 1.14, "r²SCAN": {"site_without_the_guest": {"neighbours": "1 N at a mean 1.79 Å and 3 Ni at a mean 2.41 Å", "Voronoi_volume_A3": 14.0}, "guest_off_that_site_A": 1.18, "guest_to_neighbours_A": {"N": [1.2]}, "guest_Voronoi_volume_A3": 13.3, "largest_move_of_the_host_A": 0.27, "guest_Bader_charge_e": 0.74, "segregation_energy_eV": -1.07}}, {"form": "off its site, 1.9 Å from the plane, with one Si site (the roomiest) left empty 2.7 Å away", "such_places_per_nm2": 1.14, "r²SCAN": {"site_without_the_guest": {"neighbours": "4 Ni at a mean 2.34 Å and 5 Si at a mean 2.74 Å", "Voronoi_volume_A3": 15.1}, "guest_off_that_site_A": 2.66, "guest_to_neighbours_A": {"Si": [1.78, 1.88], "Ni": [1.92, 1.95]}, "guest_Voronoi_volume_A3": 12.6, "largest_move_of_the_host_A": 0.44, "guest_Bader_charge_e": -2.05, "segregation_energy_eV": -0.93}}, {"form": "in place of Si, 0.3 Å from the plane (the tightest site)", "such_places_per_nm2": 1.14, "r²SCAN": {"site_without_the_guest": {"neighbours": "3 N at a mean 1.80 Å, 1 Ni at a mean 2.25 Å and 3 Si at a mean 2.75 Å", "Voronoi_volume_A3": 9.8}, "guest_off_that_site_A": 0.99, "guest_to_neighbours_A": {"N": [1.55, 1.56], "Si": [1.96], "Ni": [2.01]}, "guest_Voronoi_volume_A3": 7.8, "largest_move_of_the_host_A": 1.45, "guest_Bader_charge_e": -0.31, "segregation_energy_eV": -0.33}}], "lowest_form": {"segregation_energy_eV": {"r²SCAN": -2.01, "PBEsol": -1.97, "RPBE": -2.07}, "agreement": "The methods agree on the sign. In r²SCAN, PBEsol and RPBE the interface binds the guest. They span 0.10 eV, or 5% of the largest."}, "cohesion": {"method": "The cell is parted between its two materials by 13 Å of vacuum, with a dipole correction, and relaxed. The change in the work of separation is the guest's energy on the faces less that in its lowest form at the interface (Rice and Wang's measure), so a positive one strengthens it and a negative one embrittles it. This is ideal brittle parting, with no plasticity, and it matters only as far as the guest gathers there. r²SCAN relaxed 11 of the potential's forms on the faces. The two materials stay joined at the cell's second interface.", "lab_check": "This sort missed its lab check, of the sign of a guest's effect on adhesion. With the guest in the lowest form that counted on either face, r²SCAN (in some cases r²SCAN+rVV10) had the right sign in 12 of 13 cases where it lowers a measured adhesion, and in 6 of 11 where it raises one (3 of 11 before we found values on oxides' faces unsound, and stopped counting them). With the guest kept on the wire's face those were 9 of 13 and 9 of 11. Most of the measurements are loose, and a bare face can be far more reactive than a real one.", "doubts": ["Some of these results are doubtful; see the notes after them."], "with_the_guest_on_the_face_of_the_wire": {"form": "0.9 Å beneath the outermost plane of the face of NiSi2, though open to the vacuum, with one Si site left empty 2.9 Å away", "r²SCAN": {"site_without_the_guest": {"neighbours": "4 Ni at a mean 2.63 Å and 3 Si at a mean 2.49 Å"}, "guest_off_that_site_A": 2.89, "guest_to_neighbours_A": {"Si": [1.89, 1.93, 2.18], "Ni": [1.9, 1.95]}, "largest_move_of_the_host_A": 1.07, "guest_Bader_charge_e": -1.96, "change_in_work_function_eV": 0.23, "segregation_energy_eV": -1.73}, "change_in_work_of_separation_eV_per_guest": {"r²SCAN": 0.28, "PBEsol": 0.13, "RPBE": 0.41}}, "with_the_guest_on_the_face_of_the_other_material": {"form": "0.3 Å beyond the outermost plane of the face of TiN, with one Si site left empty on the other face", "r²SCAN": {"site_without_the_guest": {"neighbours": "4 Ni at a mean 2.62 Å and 3 Si at a mean 2.53 Å"}, "guest_to_neighbours_A": {"N": [1.38, 1.38, 1.38]}, "largest_move_of_the_host_A": 0.33, "guest_Bader_charge_e": 1.28, "change_in_work_function_eV": -0.91}}, "notes_on_the_results": {"doubts": ["Relaxed again without the guest, the host of the form on the NiSi2 ends in another form, 0.24 eV below the clean parted cell in r²SCAN. The guest's energies there count from that host. If it takes that form only once the guest has gone, they're too high by as much.", "The clean NiSi2 parts more easily within itself, so this isn't where the joint would break, and its own atoms may also gain by staying on the other face.", "So its faces are metastable, and the value of a guest that disturbs them is unsure by up to about 1.4 eV."]}}, "structure": {"about": "The lowest form at the interface, relaxed in r²SCAN, in Å, from the guest outwards. The interface is normal to z.", "cell": [[9.52, 3.298, 0.0], [-7.616, 6.596, 0.0], [-0.098, -0.269, 24.873]], "atoms": "C 0.00 0.00 0.00; N -0.15 0.24 1.22; Ni -0.81 0.21 -1.60; Ni 1.22 -0.93 -1.13; Si -0.84 2.57 -0.69; Ti -0.55 -1.48 2.32; Si -2.40 -1.33 -0.61; Si 1.32 1.13 -2.39; Ti 1.37 0.86 2.48; N 0.82 -2.53 1.32; N 2.67 -0.14 1.33; N -2.16 -1.80 1.11; Ti -1.60 1.38 2.32; Si -0.53 -2.07 -2.35; N 1.80 2.37 1.18; Si 2.93 1.29 0.31; N -1.13 2.89 1.04; N -3.22 0.79 1.31; Ni 3.32 0.29 -1.67; Si -2.43 1.34 -2.53; Ti 2.34 -1.78 2.42; N 1.01 -0.82 3.63; Ni 1.19 3.31 -1.70; Si -0.54 0.08 -3.91; Ni 1.26 -3.36 -1.72; Si 1.96 -3.49 0.41; N -1.82 -0.28 3.60; N 0.07 1.96 3.56; Ti 0.43 3.53 2.15; Ti -3.37 -0.88 2.43; Si 3.08 -1.90 -2.32; Ni -2.41 -3.25 -1.78; Ni -4.23 0.09 -1.77; Si -0.77 -4.48 -0.68; Si -4.61 0.33 0.36; N 3.44 -3.03 1.28; N -0.90 -3.02 3.60; Ni -2.57 3.59 -1.85; Ti 0.35 -4.14 2.43; Ti -0.25 0.28 4.83; Ti -2.44 -3.61 2.20; N -1.08 -4.66 1.07; N 2.97 1.39 3.66; Ti 4.30 0.25 2.39; Si -4.32 2.31 -1.39; Ni 1.35 1.15 -4.80; Si 3.29 0.14 -3.94; N -2.74 2.50 3.61; Ni -0.53 -2.09 -4.78; Si 1.35 -3.26 -3.98; Si 1.36 3.33 -3.95; Si 5.22 -0.87 -0.72; N -5.10 -1.24 1.12; Ti -4.33 1.97 2.55; N 1.98 -3.55 3.70; Ti 0.72 -2.46 4.87; N 3.95 -1.37 3.60; Ti 2.64 -0.27 4.87; Ni -2.41 1.19 -4.85; N 5.44 -0.83 1.05; Ti -2.16 -1.92 4.88; Si -2.43 -3.21 -4.01; Ti 1.66 2.52 4.85; N -3.69 -2.49 3.62; Ti -1.18 3.04 4.78; Si 1.36 -1.02 -5.57; Ti -3.11 0.83 4.89; Si -2.44 3.42 -4.08; Si 5.23 1.20 -2.39; Si -4.32 0.05 -4.03; N -4.68 0.28 3.69; Si -0.51 2.28 -5.58; N -5.82 1.43 1.16; Ti 5.14 -2.49 2.18; Ni 3.24 -2.08 -4.76; Si -2.43 -1.02 -5.56; N 1.34 0.84 6.02; N -0.61 -1.35 6.11; N -1.51 1.42 6.06; Ni -0.50 4.47 -4.82; Ti -6.30 -0.22 2.50; Ti 3.63 -3.02 4.87; N 2.29 -1.92 6.09; Ti -1.16 -4.65 4.85; Si 3.27 2.24 -5.55; Si -6.34 1.02 -2.39; Si -0.51 -4.31 -5.53; N -3.42 -0.83 6.14; N 0.42 3.64 6.09; Ti -4.98 -1.36 4.90; Ni 5.19 1.17 -4.85; Si 1.39 1.15 -7.11; Ti 0.94 -0.73 7.27; Si -4.36 2.28 -5.50; Ti 5.49 -0.82 4.86; N 0.38 -4.08 6.14; Si -0.51 -2.12 -7.10; N 4.24 0.23 6.11; Ti 0.18 1.99 7.24; N -2.45 -3.56 6.17; Si -2.39 1.16 -7.13; Ti -1.87 -0.17 7.39; Si 5.19 -1.02 -5.54; Si 7.04 -2.09 -2.40; N -4.36 1.95 6.14; N 6.76 -1.93 3.49; Ti -5.94 1.40 4.94; Ti 2.92 1.27 7.25; Ni -6.25 1.13 -4.80; Ti -0.86 -2.93 7.45; Si 3.27 -2.12 -7.09; Ni 1.38 -1.03 -7.94; Ti -2.72 2.52 7.37; Ni -0.48 2.26 -7.93; Ni -2.41 -1.04 -7.91; N 5.20 -2.46 6.12; Ti 1.93 -3.52 7.38; Si -0.49 4.46 -7.13; N -7.56 0.84 3.63; N -0.26 0.43 8.42; Ti 3.84 -1.44 7.39; Si -0.52 0.06 -8.69; Ti -3.80 -2.48 7.45; N -6.25 -0.27 6.10; Ti -4.68 0.23 7.39; N 2.52 -0.34 8.43; Ni 3.29 2.23 -7.91; Si 5.20 1.15 -7.14; N 0.72 -2.29 8.59; N 1.78 2.45 8.42; N -2.20 -1.82 8.49; Ni -0.50 -4.31 -7.88; N -1.06 2.96 8.56; Ni -4.32 2.27 -7.81; N -3.16 0.94 8.64; Si 3.31 0.04 -8.68; Si 1.42 -3.24 -8.65; Si 1.41 3.38 -8.67; Ni 5.21 -1.06 -7.89; Si -6.23 1.14 -7.10; Si -2.41 -3.24 -8.67; Si -2.42 3.34 -8.65; Si -4.32 0.08 -8.64; N -1.10 -4.65 8.49; N 3.53 -3.11 8.64; Si -0.57 1.66 9.72; Si 1.63 -1.22 9.73; N -5.14 -1.42 8.59; N 5.44 -0.90 8.49; Ti 6.80 -1.95 7.42; Si 2.99 2.11 9.72; Si 1.41 -1.05 -10.26; Si -0.46 2.24 -10.25; Ti -7.44 0.84 7.40; N -5.84 1.41 8.65; Si -2.36 -1.47 10.17; Si -2.40 -1.05 -10.24; Si -4.36 1.95 9.52; Si 3.32 2.22 -10.24; Ni -2.51 0.81 10.70; Ni -0.52 0.05 -11.02; Ni 1.36 0.85 10.92; Si -0.46 -4.33 -10.23; Si -0.70 -4.67 10.16; Ni -0.48 -2.51 10.94; Si -4.30 2.24 -10.16; Si -0.53 -0.29 11.46; Ni 3.33 -2.49 10.71; Si 5.23 -1.22 10.16; Ni 3.34 0.00 -11.01; Ni 1.47 -3.26 -10.96; Si 5.23 -1.08 -10.23; Ni 1.46 3.38 -11.00; Ni -2.41 3.29 -10.95; Ni -2.39 -3.26 -11.01; Ni -0.63 4.12 10.96; Ni -4.31 0.08 -10.94; Si 1.43 1.14 -11.74; Si 3.28 -0.22 11.47; Si -0.42 -2.16 -11.73; Si 1.31 3.05 11.47; Ni 5.18 0.94 10.94; Si -2.42 1.12 -11.86; Si 1.43 -3.52 11.55; Si -2.46 2.96 11.54; Si -2.45 -3.55 11.52; Si -4.42 -0.20 11.54; Ni -6.27 0.92 10.71; Si -0.50 4.39 -11.71; Si 3.37 -2.19 -11.86; Si 5.20 1.19 -11.72; Si -6.18 1.17 -11.86"}, "notes_on_the_results": {"doubts": ["The clean interface is only metastable. "]}, "run_times": ["relaxations with the learned potential PET-MAD, which propose the guest's sites, 3 runs (96 to 192 atoms): 131 to 810 s each on 16 vCPUs (AMD EPYC, Intel Xeon).", "r²SCAN relaxation, 20 runs (96 to 192 atoms): 61 to 1,474 s each on 8 vCPUs (AMD EPYC, Intel Xeon).", "r²SCAN single point, with a search for lower electronic states, in the DFT code, 2 runs (96 atoms): 442 to 1,455 s each on 8 vCPUs (AMD EPYC, Intel Xeon).", "PBEsol stresses of the perfect crystal, for its lattice, in the DFT code (3 atoms): 6 s on 16 vCPUs (AMD EPYC).", "PBEsol single point, with a search for lower electronic states, in the DFT code, 2 runs (96 atoms): 231 to 355 s each on 8 vCPUs (AMD EPYC).", "RPBE stresses of the perfect crystal, for its lattice, in the DFT code (3 atoms): 6 s on 16 vCPUs (AMD EPYC).", "RPBE single point, with a search for lower electronic states, in the DFT code, 2 runs (96 atoms): 277 to 378 s each on 8 vCPUs (AMD EPYC).", "r²SCAN single point, with a search for lower electronic states, in the DFT code, 10 runs (192 atoms): 685 to 2,204 s each on 16 vCPUs (AMD EPYC, Intel Xeon).", "PBEsol single point, with a search for lower electronic states, in the DFT code, 3 runs (192 atoms): 480 to 879 s each on 16 vCPUs (AMD EPYC, Intel Xeon).", "RPBE single point, with a search for lower electronic states, in the DFT code, 3 runs (192 atoms): 608 to 935 s each on 16 vCPUs (AMD EPYC, Intel Xeon).", "r²SCAN relaxation, 10 runs (192 atoms): 353 to 1,001 s each on 16 vCPUs (AMD EPYC, AMD EPYC 9755, Intel Xeon).", "r²SCAN relaxation, 8 runs (192 atoms): 17 to 35 s each on one H100.", "r²SCAN single point, with a search for lower electronic states, in the DFT code, 3 runs (192 atoms): 73 to 85 s each on one H100.", "PBEsol single point, with a search for lower electronic states, in the DFT code, 3 runs (192 atoms): 43 to 48 s each on one H100.", "RPBE single point, with a search for lower electronic states, in the DFT code, 3 runs (192 atoms): 36 to 46 s each on one H100."]}